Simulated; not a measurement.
{"formula": "C13H10CrO5", "space_group": "P-1", "property": "band gap", "method": {"name": "HSE06, without phonons or spin–orbit coupling, but for the values that name the coupling", "program": "dft", "known_error": ""}, "notes": ["Coordinates of k are in the reciprocal axes of the conventional cell."], "values": {"band_gap_eV": 3.19, "gap_type": "indirect, but nearly direct", "valence_top_at": "zone-boundary point k = (0.5, 0, −0.5)", "conduction_bottom_at": "zone-boundary point k = (0.5, 0, 0)", "least_direct_gap_eV": 3.21, "least_direct_gap_at": "zone-boundary point k = (0.5, 0, 0)", "band_gap_with_spin_orbit_eV": 3.19}, "structure": {"cell": {"a": 6.779, "b": 8.75, "c": 10.424, "alpha": 98.35, "beta": 102.56, "gamma": 103.2}, "sites": [["Cr", "2i", 0.2133, 0.3854, 0.2408], ["H", "2i", 0.0028, 0.1843, 0.5972], ["H", "2i", 0.0359, 0.262, 0.945], ["H", "2i", 0.0957, 0.9453, 0.6508], ["H", "2i", 0.2086, 0.8498, 0.3151], ["H", "2i", 0.3519, 0.7484, 0.569], ["H", "2i", 0.3723, 0.67, 0.7712], ["H", "2i", 0.4461, 0.9181, 0.0716], ["H", "2i", 0.422, 0.3719, 0.013], ["H", "2i", 0.4251, 0.1549, 0.4809], ["H", "2i", 0.5371, 0.0425, 0.377], ["C", "2i", 0.0025, 0.5249, 0.8052], ["C", "2i", 0.0226, 0.1525, 0.1176], ["C", "2i", 0.0346, 0.0217, 0.3192], ["C", "2i", 0.0849, 0.8902, 0.3486], ["C", "2i", 0.1271, 0.2406, 0.0356], ["C", "2i", 0.1398, 0.1206, 0.2376], ["C", "2i", 0.2026, 0.4217, 0.4158], ["C", "2i", 0.2096, 0.9062, 0.928], ["C", "2i", 0.3443, 0.3018, 0.0741], ["C", "2i", 0.3639, 0.184, 0.2754], ["C", "2i", 0.3958, 0.5843, 0.2672], ["C", "2i", 0.4606, 0.2757, 0.1949], ["C", "2i", 0.5006, 0.1574, 0.399], ["O", "2i", 0.1417, 0.4701, 0.8368], ["O", "2i", 0.1959, 0.4403, 0.5269], ["O", "2i", 0.2903, 0.863, 0.0391], ["O", "2i", 0.3159, 0.9897, 0.869], ["O", "2i", 0.5071, 0.7099, 0.2783]], "relaxed_in": "r²SCAN+rVV10", "starting_structure": "a measured one from the Crystallography Open Database"}, "ground_state": {"method": "r²SCAN+rVV10", "program": "dft", "energy_above_hull_meV_per_atom": 311, "band_gap_eV": 2.36, "magnetic_order": "none"}, "notes_on_the_results": {"notes": ["Spin–orbit coupling doesn't change the gap in r²SCAN on this structure, and so is taken not to change HSE06's.", "The remaining notes are on the crystal's structure and ground state.", "Its volume ends 9% smaller than in the measured structure from which it began. The calculation leaves out thermal and zero-point expansion."]}, "run_times": {"this_property": ["HSE06 single point with band energies (58 atoms, 16 k-points, bands at 4 k-points): 41 s on 32 vCPUs (Intel Xeon).", "r²SCAN single point, 2 runs (58 atoms): 12 s (72 k-points) and 14 s (16 k-points) on 16 vCPUs.", "r²SCAN single point with band energies, 3 runs (58 atoms, 16 k-points): from 16 s (bands at 15 k-points) to 56 s (bands at 78 k-points) on 16 vCPUs (Intel Xeon), summing to 1.7 min.", "r²SCAN+SOC single point with band energies (58 atoms, 16 k-points, with a search for the band edges over many further k-points): 55 s on 16 vCPUs (Intel Xeon).", "Together these used 70 vCPU-minutes.", "Of these, the runs added for a study of the band edges with spin–orbit coupling (methods run: r²SCAN, r²SCAN+SOC) used 48 vCPU-minutes.", "A calculation may also rest on runs that weren't added for it."]}}